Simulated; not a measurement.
{"formula": "Ba4MgU3O12", "space_group": "C2/m", "property": "effective masses", "method": {"name": "r²SCAN+U without spin–orbit coupling or phonons, as the bare bands' conductivity masses, averaged over each edge's carriers at 300 K", "program": "The DFT code and BoltzTraP2 26.3.1"}, "notes": ["A carrier's mass is the harmonic mean over directions.", "The distance to the next band is the least at one k-point, among the states within 0.1 eV of the edge.", "A density-of-states mass is that of one band with both spins which would hold as many carriers.", "The moments are held in their order, which a real crystal may have lost at 300 K. Another order, even of nearly the same energy, can halve or double a heavy mass.", "Values are capped at 50 mₑ. A heavier mass is only rough, and the interpolation's noise can make it far too light.", "The calculated cell is nearly 4 copies of a smaller one. That folds the bands, so the next band can be the same one, brought from another wavevector.", "These masses can depend strongly on the U, and with the same U two codes differed by a quarter in one of our tests. Real carriers in such a crystal may hop as small polarons, which are left out.", "In reality an actinide's 5f bands are much changed by spin–orbit coupling and by correlation, which are left out, so the figures for any edge that is made of them are only a rough guide.", "The remaining notes are on the crystal's structure and ground state.", "The ground state's moments on uranium are the spins alone, without the orbital moments that spin–orbit coupling brings. The real moments on uranium, and their order, may be quite different, or they may vanish.", "The ground state's band edges weren't searched for again with spin–orbit coupling, so its gap with that may be too wide. The ground state's two gaps alone don't show whether spin–orbit coupling has inverted the bands.", "In our tests on UO₂, CeO₂ and CeF₃, the gap in r²SCAN+U was about 1 to 3 eV too narrow (against the measured gaps in Chen and Kaltsoyannis, J. Phys. Chem. C 126, 11426, 2022; Lukens et al., Chemical Science, 2023; and Itoh et al., Journal of Luminescence, 2009).", "With spin–orbit coupling a gap in r²SCAN+U is usually too narrow, unless the bands are inverted, so it needn't be nearer the real one than the gap without.", "r²SCAN+U can choose the wrong magnetic order, or give one to a crystal that really has none.", "With a U, an order of the f orbitals can distort a crystal far more than it really does."], "caution": "Some of these results are doubtful; see the notes after them.", "values": {"electron_mass_mₑ": 3.8, "electron_masses_by_direction_mₑ": {"along a": 2.5, "along b": 2.6, "along c": "over 50"}, "electron_density_of_states_mass_mₑ": 4.9, "effective_density_of_conduction_states_at_300_K_per_cm3": 2.7e+20, "distance_to_the_next_conduction_band_of_its_spin_eV": 0.0, "distance_to_the_conduction_bottom_of_the_other_spin_eV": 0.35, "hole_mass_mₑ": "over 50", "hole_masses_by_direction_mₑ": {"along c": "over 50", "along a": "over 50", "along b": "over 50"}, "hole_density_of_states_mass_mₑ": 13, "effective_density_of_valence_states_at_300_K_per_cm3": 1.2e+21, "distance_to_the_next_valence_band_of_its_spin_eV": 0.0, "distance_to_the_valence_top_of_the_other_spin_eV": 2.56}, "structure": {"cell": {"a": 12.327, "b": 12.208, "c": 8.651, "beta": 90.03}, "sites": [["Ba", "4i", 0.2472, 0, 0.2445], ["Ba", "4i", 0.2533, 0, 0.7481], ["Ba", "8j", 0.0032, 0.2498, 0.2471], ["Mg", "2a", 0, 0, 0], ["Mg", "2d", 0, 0.5, 0.5], ["U", "2b", 0, 0.5, 0], ["U", "2c", 0, 0, 0.5], ["U", "4e", 0.25, 0.25, 0], ["U", "4f", 0.25, 0.25, 0.5], ["O", "4i", 0.0316, 0, 0.7349], ["O", "4i", 0.469, 0, 0.2436], ["O", "8j", 0.1219, 0.3775, 0.0407], ["O", "8j", 0.1248, 0.1242, 0.4576], ["O", "8j", 0.1258, 0.1259, 0.0311], ["O", "8j", 0.1297, 0.3716, 0.468], ["O", "8j", 0.2133, 0.2479, 0.7412]], "relaxed_in": "r²SCAN+U (U = 1 eV on uranium)", "starting_structure": "a calculated one from the Alexandria database"}, "ground_state": {"method": "r²SCAN+U", "program": "dft", "energy_above_hull_meV_per_atom": 18, "magnetic_order": "ferromagnetic", "kind_of_order_is_decided_in_this_method": false}, "notes_on_the_results": {"notes": ["Spin–orbit coupling, which is left out, takes much of r²SCAN+U's gap, so the real masses may be far from these, and even several times lighter.", "Electrons: 2.47 mₑ along a, 2.58 along b and 240 along c, with a harmonic mean of 3.77. Their density-of-states mass, that of one band with both spins which would hold as many carriers as all their valleys do, is 4.89 mₑ. At the edge's own wavevector, the next band of its spin lies 0.01 eV higher. Among the states within 0.1 eV of the edge, that vertical distance falls to zero. The other spin's edge lies about 0.35 eV higher.", "Holes: 62 mₑ along c, 140 along a and 590 along b, with a harmonic mean of 120. Their density-of-states mass, that of one band with both spins which would hold as many carriers as all their valleys do, is 13.4 mₑ. At the edge's own wavevector, the next band of its spin lies 0.03 eV lower. Among the states within 0.1 eV of the edge, that vertical distance falls to zero. The other spin's edge lies about 2.56 eV lower.", "The gap of these bands, 0.71 eV, is well under HSE06's, 1.75, so their edges may be other states than the real ones, or have other shapes.", "The remaining notes are on the crystal's structure and ground state.", "The crystal's relaxation began in space group Im-3m with 20 atoms in the primitive cell, and didn't keep that symmetry.", "The magnetic order is undecided, since the lowest states are too close to rank with confidence.", "The gap depends on the order: in r²SCAN+U and on the same k-points, another state, with a net moment of 2.0 μB per formula unit, has a gap that is 0.19 eV wider."], "on_the_method": {"known_error": "We have no test on magnets or on bands as narrow as its electrons' and holes', whose masses depend strongly on the functional and the U, and whose real carriers often hop as small polarons."}}, "run_times": {"this_property": ["r²SCAN+U single point with band energies, 7 runs (40 atoms, 54 k-points, spin-polarised): from 3.6 min (bands at 32 k-points) to 35 min (bands at 188 k-points) on 16 vCPUs, summing to 2.4 h.", "BoltzTraP2, band interpolation and Boltzmann transport (40 atoms, 13 bands, 404 irreducible k-points): 3 s on 4 vCPUs (AMD EPYC).", "Together these used 38 vCPU-hours."]}}